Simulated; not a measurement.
{"formula": "K3Pu2ZrS6", "space_group": "C2/m", "property": "relaxed structure and formation energy", "method": {"name": "r²SCAN+rVV10", "program": "dft", "known_error": "On compounds of Pa to Cm in our tests, with or without rVV10, it missed over 50 measured formation enthalpies by 0.07 to 0.08 eV per atom and 147 volumes by 2.2% on average."}, "notes": ["A learned potential took the relaxation's first steps, and DFT finished it. No distortion of lower symmetry was looked for, except any that an order of spins or orbitals brings, so the crystal may be unstable against one.", "The values with spin–orbit coupling rest on a further run, with no atom moved and the spins started along c. All the others leave it out. With Pa to Cm we haven't tested the coupling's effect on the formation energy against measurement, and it can differ much between functionals and between programs.", "The hull is built from a list of measured and predicted phases of these elements, in the same method. Most of those were relaxed by a learned potential and then loosely by DFT, which in a few left the potential's cell as it was.", "In our tests the cohesive energies of 22 transition metals missed by 0.4 eV per atom on average, and a compound carries its elements' errors in proportion.", "In our tests the cohesive energies of Th to Cm missed by up to 1 eV per atom.", "The density takes Pu's mass number as 244.", "The states at the Fermi level are averaged over about 0.1 eV.", "A label such as K1 counts that element's sites, in the structure's order.", "Our list of phases has no other structure of this formula, so none was compared.", "A partly filled 5f shell has several states in r²SCAN, and a calculation can end in one that is up to 0.1 eV per atom above the lowest, with another gap and another ranking of the magnetic orders. In our tests, r²SCAN's volumes for metals with moments on plutonium ran from 6% too small to 10% too large.", "The moments on plutonium are the spins alone, without the orbital moment, which opposes the spin and is usually as large or larger. The real moments on plutonium, and their order, may be quite different, and in many such metals they vanish. With five 5f electrons plutonium's real moment is about 1 μB at most, and with six it is zero, so a larger spin here doesn't mean a larger real moment.", "Plutonium has no stable isotope, so this crystal is radioactive.", "DFT can miss strong correlation in the 5f bands of plutonium, so the real states at the Fermi level may be quite different.", "r²SCAN+rVV10 can give a metal moments that are too large, or that the real one lacks, and can choose the wrong order."], "caution": "Some of these results are doubtful; see the notes after them.", "structure": {"cell": {"a": 6.916, "b": 12.13, "c": 7.621, "beta": 107.97}, "sites": [["K", "2a", 0, 0, 0], ["K", "4g", 0, 0.3297, 0], ["Pu", "4h", 0, 0.1659, 0.5], ["Zr", "2d", 0, 0.5, 0.5], ["S", "4i", 0.2529, 0, 0.7052], ["S", "8j", 0.2241, 0.3439, 0.7036]], "relaxed_in": "r²SCAN+rVV10", "before_relaxation": {"source": "a calculated one from the Alexandria database", "space_group": "C2/m", "cell": {"a": 6.949, "b": 12.037, "c": 7.715, "beta": 107.51}, "sites": [["K", "2a", 0, 0, 0], ["K", "4g", 0, 0.3317, 0], ["Pu", "4h", 0, 0.1665, 0.5], ["Zr", "2d", 0, 0.5, 0.5], ["S", "4i", 0.2496, 0, 0.7002], ["S", "8j", 0.2254, 0.3413, 0.7002]]}}, "values": {"formation_energy_eV_per_atom": -1.9, "energy_above_hull_meV_per_atom": 9, "cohesive_energy_eV_per_atom": 4.78, "band_gap_eV": 0.0, "states_at_fermi_level_per_eV_per_atom": 0.39, "unenhanced_sommerfeld_coefficient_mJ_per_K2_per_mol_of_atoms": 0.91, "density_g_per_cm3": 4.85, "volume_Å3_per_atom": 25.34, "magnetic_order": "ferromagnetic", "kind_of_order_is_decided_in_this_method": false, "net_moment_μB_per_formula_unit": 11.0, "formation_energy_with_spin_orbit_eV_per_atom": -1.885, "band_gap_with_spin_orbit_eV": 0.0, "states_at_fermi_level_with_spin_orbit_per_eV_per_atom": 0.39, "dimensions_of_bonding": 3, "is_polar": false, "nearest_neighbours_Å": {"Zr–S": 2.63, "Pu–S": 2.8, "K–S": 3.11}, "neighbours": {"K1": "6 S (4 at 3.11 and 2 at 3.25 Å) [KS₆ octahedron, angles 75 to 105°]", "K2": "6 S (2 at 3.11, 2 at 3.14 and 2 at 3.24 Å) [KS₆ octahedron, angles 74 to 103°]", "Pu": "6 S (2 at 2.80, 2 at 2.81 and 2 at 2.83 Å) [PuS₆ octahedron, angles 80 to 96°]", "Zr": "6 S (4 at 2.63 and 2 at 2.65 Å) [ZrS₆ octahedron]", "S1": "1 Zr at 2.65 Å, 2 Pu at 2.80 Å and 3 K (2 at 3.14 and 1 at 3.25 Å)", "S2": "1 Zr at 2.63 Å, 2 Pu at 2.81 and 2.83 Å and 3 K (2 at 3.11 and 1 at 3.24 Å)"}, "shortest_distances_of_other_pairs_Å": {"K–K": 3.96}, "lowest_mixture_of_other_formulas": [{"formula": "KPuS2", "space_group": "R-3m", "share_of_atoms": 0.667, "formation_energy_eV_per_atom": -1.972, "structure_is_by_analogy": true}, {"formula": "KZrS2", "space_group": "R-3m", "share_of_atoms": 0.333, "formation_energy_eV_per_atom": -1.783, "structure_is_from": "the Materials Project"}], "energy_above_that_mixture_meV_per_atom": 9}, "notes_on_the_results": {"notes": ["Through its 6 S, Pu shares edges with 3 Pu and 3 Zr. Through its 6 S, Zr shares edges with 6 Pu. That count leaves out K.", "The formation energy is relative to bcc K, distorted δ-Pu (not its usual form, antiferromagnetic in r²SCAN+rVV10, unlike the real metal), ω-Zr (lower in r²SCAN+rVV10 than its usual form) and orthorhombic S₈.", "The magnetic order is undecided, since the lowest states are too close to rank with confidence."]}, "run_times": {"relaxation_and_ground_state": ["The learned potential PET-OMat, first guess at the structure, which DFT may not use (12 atoms): 8 s on 4 vCPUs (Intel Xeon).", "r²SCAN+rVV10 single point (12 atoms, 40 k-points, spin-polarised): 3.5 min on 4 vCPUs (Intel Xeon).", "r²SCAN+rVV10 single point, 19 runs (spin-polarised): from 21 s (12 atoms, 120 k-points, light settings) to 10 min (48 atoms, 80 k-points) on 16 vCPUs, summing to 33 min.", "r²SCAN+rVV10 relaxation, 2 runs (spin-polarised): 2.6 min (12 atoms, 180 k-points, 7 steps) and 26 min (48 atoms, 32 k-points, 6 steps) on 16 vCPUs.", "r²SCAN+rVV10 single point with band energies, 2 runs (12 atoms, 320 k-points, spin-polarised): 2.7 min (bands at 10 k-points) and 2.8 min (bands at 227 k-points) on 16 vCPUs (Intel Xeon).", "r²SCAN+rVV10 single point with density of states (12 atoms, 80 k-points, 640-point k-mesh for the density of states, spin-polarised): 2.1 min on 16 vCPUs (Intel Xeon).", "r²SCAN+rVV10+SOC single point with density of states (12 atoms, 80 k-points, 640-point k-mesh for the density of states): 9.7 min on 16 vCPUs (Intel Xeon).", "Together these used 21 vCPU-hours."]}}